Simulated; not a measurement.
{"material": "amorphous SiO₂/largely crystalline HfO₂ with an oxide layer of 50% Mg and 50% Sc, at 10.9×10¹⁴ cations/cm²", "family": "thinner and thicker dipole layers between amorphous silica and largely crystalline hafnia", "design": {"dopant": "Sc", "codopant": "Mg", "share": 50, "cations": 12}, "added_cations_1e14_per_cm2": {"Mg": 5.44, "Sc": 5.44}, "method": "Learned potentials made this structure. NEP89 quenched the two films, and PET-MAD relaxed them, and then, with every mass set to 25 u, melted the middle of the stack at 5000 K, held it at 3200 K for 4.5 ps, cooled it to 1400 K in 9 ps and then to 100 K, and relaxed it. r²SCAN at 500 eV (PAW, Γ point, dipole correction) then relaxed it for up to 12 steps, towards 0.12 eV/Å. Atoms tagged 0 stayed where the potentials put them, and those tagged 2 moved as one body. The undoped stacks' and crystalline oxides' values were calculated beforehand in the DFT code, with the same PAW files. A threshold shift is the vacuum step of a blank, which is the same stack with a layer of HfO₂, less this stack's. The blank's layer has as many cations as this one. What HSE06 adds to the blank is taken from a blank with eight. No cell was tested for whether bonds still join the silica to the hafnia.", "check_against_measurements": "At this dose the method failed its check. With La, Al and Y, mean shifts from the blank were 0.37 V off, where predicting no shift gives 0.29, though the three came out in the measured order. From the stack with no layer, which wasn't the check's zero, they were 0.20 V off. The measured values were interpolated or scaled from other doses, and the other elements and quantities are unchecked at this one. Measured with Mg alone, in other stacks: −0.2 V (Ritzenthaler et al., ICICDT 2015) and −0.5 V (Sato et al., VLSI Symposium 2008), both at unknown doses. Measured with Sc alone, in other stacks: −0.05 V for a whole film of its oxide, with fixed charge taken out (Adachi et al., ECS Transactions 11(4), 157, 2007).", "limits": "There is no silicon channel, gate metal or fixed charge, and the layer was put at the interface by hand. The potentials have no explicit long-range electrostatics. PET-MAD's energies favour large dipoles more than r²SCAN's do, so it probably exaggerates differences between layers. The slab's free faces can set its gap. The melt's height is fixed by an assumed volume for each oxide, which the added thickness mostly repeats.", "note": "This is one small glass. Its step scatters from glass to glass by 0.6 to 1.2 V, depending on the layer, so only the mean of many is a prediction. A state's shares are as the DFT code divides it among the atoms, and another division would give other shares.", "zero_of_the_shifts": "The blank only adds HfO₂ to HfO₂, which should shift nothing, yet its vacuum step lies 0.41 ± 0.05 V from that of the stack with no layer, for an unknown cause. So the zero of these shifts is unsure by about that much, and those from the blank were mostly more negative than the measured ones.", "threshold_shift_of_all_cells_V": {"mean": -0.558, "standard_error": 0.078, "cells": 127, "mean_from_the_stack_with_no_layer": -0.146}, "r2SCAN": {"vacuum_step_hafnia_less_silica_eV": -1.174, "slab_gap_eV": 4.212, "highest_filled_state_shares": {"O": 0.95, "Si": 0.0, "Hf": 0.05, "Sc": 0.0, "Mg": 0.0}, "lowest_empty_state_shares": {"O": 0.46, "Si": 0.03, "Hf": 0.26, "Sc": 0.17, "Mg": 0.08}, "threshold_shift_V": -0.631, "largest_force_left_eV_per_angstrom": 0.107, "dopants": {"Mg": {"effective_coordination_number": 4.45, "oxygen_bond_angstrom": 2.03, "share_of_its_oxygens_on_Si": 0.39, "share_of_its_oxygens_on_Hf": 0.7}, "Sc": {"effective_coordination_number": 5.06, "oxygen_bond_angstrom": 2.099, "share_of_its_oxygens_on_Si": 0.44, "share_of_its_oxygens_on_Hf": 0.64}}, "Si_O_Si_bridges": 39, "oxygens_on_one_Si": 18, "O_O_bonds": 0}, "structure_from_the_learned_potentials": {"cell_angstrom": [10.5, 10.5, 29.0], "elements": "O O Si O O O O Si O O O Si O O O Si O Si Si O O O O O O O Si O Si Si O O O Si O O Si O Si O Si O O O O Si O O Si O Si O O O O Si O O Si O O Si Si O O Si Si O Si Si O O O O Hf O O O O O O O O O Hf Hf O Hf Hf O O Hf O Hf O O O Hf O Hf Hf O O O O O O Hf Hf O O O Hf Hf O O Hf O Hf O O Hf O O O Hf O O O O Hf Hf O Hf O O O Hf O O O O Hf Hf O Sc O O Mg O O O O Mg O O O O Mg Mg O O Sc Mg O Sc O Sc Sc Sc Mg", "tags": "100010011000011001001011001001101010111110011001111100111000010011110011221211122212221211122112112121212221221112121211222212211112221121112121111111111111111111111111111", "positions_angstrom": [[6.275, 9.084, 9.858], [10.329, 9.98, 5.412], [3.38, 1.358, 6.116], [6.757, 5.049, 8.309], [0.9, 9.714, 9.806], [6.169, 8.656, 5.612], [4.841, 9.188, 7.795], [9.037, 9.728, 14.136], [10.224, 2.208, 13.64], [3.032, 5.545, 5.187], [8.821, 7.913, 5.488], [7.364, 7.682, 6.156], [7.902, 3.769, 6.34], [7.955, 7.154, 10.278], [2.701, 2.335, 10.008], [0.332, 0.782, 6.231], [10.494, 8.426, 7.521], [4.014, 2.087, 9.14], [10.331, 9.633, 8.61], [9.469, 2.91, 8.337], [8.869, 4.656, 10.313], [4.723, 3.605, 8.937], [6.289, 5.04, 10.774], [5.014, 0.877, 9.6], [10.488, 4.592, 6.632], [1.016, 7.548, 5.222], [8.741, 3.101, 9.826], [3.54, 8.05, 5.85], [9.413, 3.357, 6.776], [7.81, 5.702, 10.992], [7.5, 5.682, 15.569], [0.295, 0.471, 7.834], [9.049, 2.184, 11.168], [10.304, 8.426, 5.89], [7.633, 2.438, 13.597], [1.853, 0.997, 5.795], [2.078, 9.495, 10.867], [8.039, 5.817, 12.571], [6.436, 2.595, 14.711], [0.62, 6.391, 13.306], [6.37, 10.202, 15.308], [9.912, 2.078, 5.908], [6.963, 6.157, 5.852], [7.151, 2.81, 9.579], [1.136, 4.782, 9.177], [3.625, 4.202, 5.954], [1.872, 6.428, 7.353], [3.533, 3.242, 12.227], [7.626, 8.383, 9.27], [3.542, 9.331, 10.146], [6.175, 4.094, 9.455], [5.831, 10.198, 16.807], [3.558, 1.579, 7.722], [3.666, 2.724, 5.264], [8.823, 0.142, 12.804], [4.89, 9.762, 9.33], [1.625, 8.038, 11.432], [4.324, 0.111, 5.648], [2.386, 6.914, 5.869], [5.187, 4.408, 6.321], [7.48, 7.823, 7.755], [8.883, 5.571, 16.465], [4.714, 9.126, 6.193], [2.556, 3.998, 7.177], [10.102, 5.161, 15.435], [1.927, 7.005, 12.604], [8.916, 1.78, 12.752], [5.649, 1.116, 14.754], [6.7, 4.818, 6.698], [1.29, 4.928, 7.589], [0.88, 3.597, 11.824], [8.836, 9.488, 9.242], [6.638, 5.649, 23.748], [1.388, 8.403, 21.988], [2.267, 4.173, 10.694], [1.38, 5.676, 21.796], [3.281, 7.01, 19.44], [2.067, 0.047, 12.124], [8.616, 4.693, 17.832], [4.892, 8.405, 21.976], [4.89, 0.43, 21.791], [6.638, 0.399, 23.744], [8.285, 2.031, 18.506], [3.136, 5.651, 23.742], [10.141, 9.523, 22.285], [8.386, 1.686, 23.381], [5.304, 2.069, 19.035], [8.387, 6.935, 23.378], [1.363, 0.563, 19.677], [0.404, 2.67, 16.642], [1.418, 7.375, 17.901], [4.888, 1.688, 23.375], [4.887, 3.154, 21.986], [4.828, 0.19, 19.642], [6.706, 4.383, 20.1], [10.138, 8.088, 23.813], [5.218, 6.329, 13.895], [8.523, 0.334, 19.649], [6.636, 8.091, 23.8], [6.753, 3.283, 18.386], [4.888, 6.94, 23.37], [9.308, 7.151, 16.773], [6.636, 2.84, 23.809], [2.982, 9.796, 20.203], [1.384, 3.151, 21.985], [10.135, 5.646, 23.748], [8.394, 8.4, 21.988], [4.235, 7.617, 15.16], [10.133, 4.27, 22.278], [10.134, 2.838, 23.806], [3.418, 5.608, 15.589], [1.751, 2.382, 19.078], [4.977, 5.9, 19.681], [3.134, 4.271, 22.278], [10.133, 1.588, 19.944], [3.141, 8.09, 23.799], [2.887, 8.763, 18.15], [10.141, 0.398, 23.757], [10.34, 3.132, 18.627], [3.236, 9.128, 16.139], [3.135, 2.84, 23.805], [3.141, 9.523, 22.274], [8.393, 0.424, 21.8], [4.889, 5.675, 21.792], [10.14, 9.612, 20.14], [1.386, 1.687, 23.377], [3.142, 0.399, 23.742], [2.847, 5.8, 12.0], [5.458, 7.121, 16.662], [6.689, 10.051, 20.123], [1.899, 4.051, 16.204], [6.638, 4.272, 22.28], [8.384, 3.147, 21.985], [1.385, 6.937, 23.377], [8.401, 9.424, 18.164], [7.984, 10.376, 15.214], [8.385, 5.674, 21.796], [1.46, 5.929, 19.582], [2.324, 1.021, 14.748], [5.126, 4.657, 18.024], [1.383, 0.428, 21.796], [1.247, 4.723, 18.014], [6.644, 9.523, 22.274], [10.143, 8.336, 18.338], [6.714, 6.892, 19.292], [3.764, 0.889, 16.241], [4.845, 8.881, 18.756], [10.1, 6.913, 19.666], [8.419, 5.764, 19.818], [5.864, 8.875, 14.486], [6.71, 3.076, 16.27], [3.363, 0.465, 18.134], [3.394, 2.878, 16.702], [0.125, 4.426, 13.518], [5.368, 3.738, 14.35], [8.743, 8.156, 13.997], [1.039, 9.87, 18.053], [2.668, 7.915, 13.768], [10.252, 7.172, 14.865], [1.956, 9.753, 13.989], [0.059, 9.832, 14.729], [3.232, 4.55, 20.121], [3.793, 4.692, 13.531], [3.54, 3.141, 18.723], [1.935, 3.813, 14.225], [5.476, 5.066, 16.064], [10.209, 4.431, 20.143], [6.549, 8.402, 17.97], [7.133, 6.875, 13.929], [2.028, 2.125, 12.859], [0.395, 1.28, 15.325]]}, "structure_after_r2SCAN": {"cell_angstrom": [10.5, 10.5, 29.0], "elements": "O O Si O O O O Si O O O Si O O O Si O Si Si O O O O O O O Si O Si Si O O O Si O O Si O Si O Si O O O O Si O O Si O Si O O O O Si O O Si O O Si Si O O Si Si O Si Si O O O O Hf O O O O O O O O O Hf Hf O Hf Hf O O Hf O Hf O O O Hf O Hf Hf O O O O O O Hf Hf O O O Hf Hf O O Hf O Hf O O Hf O O O Hf O O O O Hf Hf O Hf O O O Hf O O O O Hf Hf O Sc O O Mg O O O O Mg O O O O Mg Mg O O Sc Mg O Sc O Sc Sc Sc Mg", "tags": "100010011000011001001011001001101010111110011001111100111000010011110011221211122212221211122112112121212221221112121211222212211112221121112121111111111111111111111111111", "positions_angstrom": [[6.306, 9.046, 9.866], [10.329, 9.98, 5.412], [3.38, 1.358, 6.116], [6.757, 5.049, 8.309], [0.914, 9.66, 9.798], [6.169, 8.656, 5.612], [4.841, 9.188, 7.795], [9.49, 9.611, 13.976], [10.604, 2.079, 13.486], [3.032, 5.545, 5.187], [8.821, 7.913, 5.488], [7.364, 7.682, 6.156], [7.902, 3.769, 6.34], [8.016, 7.132, 10.246], [2.744, 2.217, 10.018], [0.332, 0.782, 6.231], [10.494, 8.426, 7.521], [4.064, 2.041, 9.137], [10.331, 9.633, 8.61], [9.469, 2.91, 8.337], [8.929, 4.626, 10.247], [4.723, 3.605, 8.937], [6.367, 5.032, 10.782], [5.091, 0.853, 9.563], [10.488, 4.592, 6.632], [1.016, 7.548, 5.222], [8.789, 3.069, 9.813], [3.54, 8.05, 5.85], [9.413, 3.357, 6.776], [7.908, 5.674, 10.952], [7.893, 5.595, 15.508], [0.295, 0.471, 7.834], [9.269, 2.118, 11.054], [10.304, 8.426, 5.89], [8.009, 2.283, 13.456], [1.853, 0.997, 5.795], [2.139, 9.42, 10.797], [8.273, 5.764, 12.495], [6.826, 2.458, 14.557], [1.03, 6.244, 13.233], [6.836, 10.081, 15.193], [9.912, 2.078, 5.908], [6.963, 6.157, 5.852], [7.18, 2.799, 9.619], [1.165, 4.77, 9.171], [3.625, 4.202, 5.954], [1.872, 6.428, 7.353], [3.89, 3.19, 11.98], [7.658, 8.368, 9.266], [3.594, 9.29, 10.077], [6.202, 4.082, 9.468], [6.39, 10.07, 16.715], [3.558, 1.579, 7.722], [3.666, 2.724, 5.264], [9.262, 0.006, 12.632], [4.945, 9.738, 9.316], [1.766, 7.942, 11.349], [4.324, 0.111, 5.648], [2.386, 6.914, 5.869], [5.187, 4.408, 6.321], [7.48, 7.823, 7.755], [9.314, 5.418, 16.327], [4.714, 9.126, 6.193], [2.556, 3.998, 7.177], [10.474, 4.983, 15.27], [2.258, 6.916, 12.463], [9.287, 1.649, 12.618], [6.054, 0.965, 14.637], [6.7, 4.818, 6.698], [1.29, 4.928, 7.589], [1.171, 3.566, 11.735], [8.839, 9.498, 9.236], [7.245, 5.474, 23.536], [1.995, 8.228, 21.776], [2.469, 4.163, 10.544], [1.986, 5.5, 21.584], [3.844, 6.85, 19.267], [2.231, -0.045, 12.05], [9.122, 4.52, 17.681], [5.498, 8.23, 21.764], [5.497, 0.255, 21.579], [7.245, 0.224, 23.532], [8.824, 1.862, 18.328], [3.742, 5.475, 23.53], [10.747, 9.348, 22.073], [8.993, 1.511, 23.169], [5.866, 1.906, 18.844], [8.994, 6.76, 23.166], [1.962, 0.398, 19.461], [0.928, 2.526, 16.458], [1.997, 7.208, 17.699], [5.495, 1.513, 23.162], [5.493, 2.978, 21.773], [5.426, 0.019, 19.423], [7.284, 4.215, 19.907], [10.744, 7.913, 23.601], [5.623, 6.238, 13.706], [9.104, 0.16, 19.436], [7.242, 7.915, 23.588], [7.31, 3.125, 18.199], [5.494, 6.765, 23.157], [9.791, 6.982, 16.641], [7.242, 2.665, 23.597], [3.577, 9.627, 19.994], [1.99, 2.976, 21.773], [10.742, 5.471, 23.536], [9.0, 8.225, 21.776], [4.634, 7.465, 14.98], [10.74, 4.095, 22.066], [10.741, 2.663, 23.594], [3.855, 5.474, 15.4], [2.34, 2.223, 18.867], [5.54, 5.756, 19.492], [3.741, 4.096, 22.066], [10.725, 1.406, 19.713], [3.748, 7.914, 23.587], [3.476, 8.6, 17.953], [10.748, 0.222, 23.545], [10.912, 2.962, 18.436], [3.717, 9.056, 15.907], [3.742, 2.664, 23.593], [3.748, 9.347, 22.062], [9.0, 0.249, 21.588], [5.496, 5.5, 21.58], [10.732, 9.44, 19.932], [1.993, 1.511, 23.165], [3.749, 0.223, 23.53], [3.18, 5.747, 11.796], [5.815, 6.982, 16.517], [7.281, 9.87, 19.91], [2.433, 3.882, 16.014], [7.244, 4.096, 22.067], [8.991, 2.972, 21.773], [1.991, 6.762, 23.165], [8.983, 9.258, 17.957], [8.438, 10.281, 15.041], [8.992, 5.499, 21.584], [2.037, 5.762, 19.384], [2.763, 0.944, 14.571], [5.663, 4.496, 17.859], [1.99, 0.253, 21.584], [1.812, 4.573, 17.81], [7.251, 9.348, 22.062], [10.724, 8.17, 18.162], [7.295, 6.718, 19.072], [4.21, 0.763, 16.036], [5.419, 8.688, 18.586], [10.686, 6.746, 19.483], [8.999, 5.59, 19.614], [6.327, 8.742, 14.396], [7.17, 2.938, 16.085], [3.927, 0.296, 17.944], [3.959, 2.756, 16.504], [0.527, 4.298, 13.446], [5.756, 3.593, 14.175], [9.189, 8.04, 13.868], [1.622, 9.694, 17.854], [3.077, 7.814, 13.577], [10.66, 7.031, 14.749], [2.391, 9.648, 13.901], [0.493, 9.725, 14.6], [3.821, 4.384, 19.918], [4.228, 4.596, 13.288], [4.124, 2.994, 18.522], [2.385, 3.685, 14.036], [5.883, 4.907, 15.911], [10.808, 4.264, 19.938], [7.115, 8.226, 17.772], [7.514, 6.842, 13.888], [2.388, 2.036, 12.626], [0.828, 1.169, 15.135]]}, "run_times": ["melt and quench of 2 cells with the learned potential PET-MAD, 64 runs (171 atoms): 2,186 to 6,576 s each on 4 vCPUs (AMD EPYC, Intel Xeon).", "r²SCAN relaxation, 127 runs (171 atoms): 106 to 808 s each on 16 vCPUs (AMD EPYC, Intel Xeon).", "HSE06 single point, 4 runs (171 atoms): 643 to 748 s each on 16 vCPUs (AMD EPYC)."]}